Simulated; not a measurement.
{"formula": "LaNbO3(TeO3)", "space_group": "P-1", "property": "vacancy", "of": {"defect": "Nb vacancy", "site": ["Nb", "2i", 0.315, 0.0445, 0.8027], "charge": 0}, "method": {"name": "r²SCAN supercell, relaxed in a fixed cell", "program": "dft", "known_error": "In 25 pure metals the vacancy's energy was 0.3 eV from the measured one on average and up to 1.1 eV off, and five vacancies other than O's in compounds with a gap were 0.2 to 1.1 eV too low; no alloy or metallic compound was checked, and of magnetic compounds only two oxides, whose O vacancies were 0.3 and 0.9 eV too high."}, "notes": ["It is in a supercell of 72 atoms that repeats every 10.1 Å.", "In the compound the chemical potential of Nb is at most its element's, and wherever it is lower, the vacancy costs less by as much.", "Only the neutral defect was calculated, though in a crystal with a gap a charged one may cost less.", "An element's sites are numbered in the order in which the structure lists them.", "The values leave out spin–orbit coupling.", "The remaining notes are on the crystal's structure and ground state.", "In a wide-gap oxide of Ti, V, Nb, Ta, Mo or W, the gap in r²SCAN is typically 0 to 15% below the measured edge of absorption, by our tests."], "caution": "Some of these results are doubtful; see the notes after them.", "values": {"formation_energy_with_its_atom_put_in_its_element_eV": 12.9, "the_same_with_no_atom_moved_eV": 18.88, "element_as": "bcc Nb (space group Im-3m)", "change_of_net_moment_muB": 1.0}, "structure": {"cell": {"a": 6.81, "b": 7.438, "c": 10.794, "alpha": 79.72, "beta": 76.99, "gamma": 89.75}, "sites": [["La", "2i", 0.1713, 0.2158, 0.1546], ["La", "2i", 0.2608, 0.3601, 0.495], ["Nb", "2i", 0.315, 0.0445, 0.8027], ["Nb", "2i", 0.3261, 0.5402, 0.8003], ["Te", "2i", 0.1696, 0.7012, 0.2003], ["Te", "2i", 0.236, 0.87, 0.4977], ["O", "2i", 0.0004, 0.101, 0.7874], ["O", "2i", 0.0072, 0.4804, 0.8195], ["O", "2i", 0.0319, 0.1787, 0.4043], ["O", "2i", 0.1058, 0.6269, 0.3837], ["O", "2i", 0.2131, 0.7848, 0.8179], ["O", "2i", 0.2493, 0.0663, 0.969], ["O", "2i", 0.3177, 0.4459, 0.9643], ["O", "2i", 0.3185, 0.0419, 0.5895], ["O", "2i", 0.3486, 0.6509, 0.5731], ["O", "2i", 0.3564, 0.3149, 0.7193], ["O", "2i", 0.3956, 0.3897, 0.2583], ["O", "2i", 0.4156, 1.0019, 0.2193]], "relaxed_in": "r²SCAN", "starting_structure": "a measured one from the Crystallography Open Database"}, "ground_state": {"method": "r²SCAN", "program": "dft", "energy_above_hull_meV_per_atom": 0, "magnetic_order": "none"}, "notes_on_the_results": {"notes": ["Of the sites that DFT relaxed, the cheapest is Nb1.", "Relaxing moves the nearest atoms: 4 O by between 1.04 Å inwards and 0.40 Å outwards. That counts only the distance from the site, and the whole move is up to 1.93 Å. The distances that shorten by 0.4 Å or more, to under 3.6 Å, are 1 O–O from 2.80 to 1.27 Å, 1 La–O from 3.65 to 3.02 Å, 1 O–O from 2.92 to 1.46 Å, 1 La–O from 4.14 to 3.53 Å, 1 Nb–O from 4.58 to 3.20 Å, 1 O–O from 2.90 to 2.28 Å and 3 more, which may include new bonds.", "The crystal's gap in r²SCAN is 3.87 eV, and the vacancy leaves 1.0 empty states in it, about 1.6 eV above the valence band, and 2.0 empty states in it, about 3.4 eV above the valence band.", "Many real oxides, nitrides and halides trap a hole on one or two anions beside a cation's vacancy, and a functional without exact exchange tends to spread it. So such a vacancy's empty levels may lie much deeper in the gap, and nothing here shows that it is a shallow acceptor.", "A learned potential (PET-OMat) gave DFT its first guesses. It also pushed the atoms around this vacancy to look for other minima, and the lowest that it reached in that way led DFT to the same energy as another starting structure. 20 further starting structures for DFT had a new bond or two between the vacancy's anions, or one anion moved into the empty site. Those gave no clearly lower form. Also relaxed: Nb2 from its first guess, 0.47 eV higher (its largest move is O's 1.77 Å and its shortest new contact is O–O at 1.31 Å); Nb2 from a pushed guess, 0.61 eV higher (its largest move is O's 1.37 Å, its shortest new contact is O–O at 1.20 Å and its highest filled level lies about 0.5 eV above the valence band); Nb2 from a starting structure with an anion in the empty site, 0.68 eV higher (its largest move is O's 1.88 Å and its shortest new contact is O–O at 1.24 Å); Nb2 from a starting structure with bonded anions, 0.82 eV higher; Nb1 from a starting structure with an anion in the empty site, 0.89 eV higher; Nb2 from a starting structure with bonded anions, 0.91 eV higher; Nb1 from the undistorted crystal, 0.95 eV higher; Nb2 from a starting structure with an anion in the empty site, 1.05 eV higher; Nb2 from a starting structure with bonded anions, 1.08 eV higher; Nb1 from a starting structure with an anion in the empty site, 1.20 eV higher; Nb2 from a starting structure with an anion in the empty site, 1.27 eV higher; Nb1 from a starting structure with bonded anions, 1.30 eV higher; and 8 more."]}, "run_times": {"this_property": ["The learned potential PET-OMat, relaxations of a supercell with a vacancy (71 atoms, 2 defect positions): 3.6 min on 16 vCPUs (AMD EPYC).", "r²SCAN relaxation in a fixed cell, 53 runs (8 k-points): from 45 s (71 atoms, 11 steps) to 6.5 min (71 atoms, spin-polarised, 21 steps) on 16 vCPUs, summing to 2.3 h.", "r²SCAN single point, 57 runs: from 13 s (36 atoms, 16 k-points) to 2.6 min (71 atoms, 8 k-points, spin-polarised) on 16 vCPUs (Intel Xeon), summing to 62 min.", "Together these used 54 vCPU-hours.", "Its runs, timed or not, include those on the perfect crystal, but not any shared ones behind its element's energy."]}}